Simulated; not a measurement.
{"material": "amorphous SiO₂/largely crystalline HfO₂ with an oxide layer of U, at 3.6×10¹⁴ cations/cm²", "family": "thinner and thicker dipole layers between amorphous silica and largely crystalline hafnia", "design": {"dopant": "U", "codopant": null, "share": 50, "cations": 4}, "added_cations_1e14_per_cm2": {"U": 3.63}, "method": "Learned potentials made this structure. NEP89 quenched the two films, and PET-MAD relaxed them, and then, with every mass set to 25 u, melted the middle of the stack at 5000 K, held it at 3200 K for 4.5 ps, cooled it to 1400 K in 9 ps and then to 100 K, and relaxed it. r²SCAN at 500 eV (PAW, Γ point, dipole correction) then relaxed it for up to 12 steps, towards 0.12 eV/Å. Atoms tagged 0 stayed where the potentials put them, and those tagged 2 moved as one body. The undoped stacks' and crystalline oxides' values were calculated beforehand in the DFT code, with the same PAW files. A threshold shift is the vacuum step of a blank, which is the same stack with a layer of HfO₂, less this stack's. The blank's layer has as many cations as this one. What HSE06 adds to the blank is taken from a blank with eight. No cell was tested for whether bonds still join the silica to the hafnia.", "check_against_measurements": "At this dose the method failed its check. With La, Al and Y, mean shifts from the blank were 0.165 V off, where predicting no shift gives 0.166, though the three came out in the measured order. From the stack with no layer, which wasn't the check's zero, they were 0.05 V off. The measured values were interpolated or scaled from other doses, and the other elements and quantities are unchecked at this one. No measured shift was compared for U.", "limits": "There is no silicon channel, gate metal or fixed charge, and the layer was put at the interface by hand. The potentials have no explicit long-range electrostatics. PET-MAD's energies favour large dipoles more than r²SCAN's do, so it probably exaggerates differences between layers. The slab's free faces can set its gap. The melt's height is fixed by an assumed volume for each oxide, which the added thickness mostly repeats.", "note": "This is one small glass. Its step scatters from glass to glass by 0.6 to 1.2 V, depending on the layer, so only the mean of many is a prediction. A state's shares are as the DFT code divides it among the atoms, and another division would give other shares.", "zero_of_the_shifts": "The blank only adds HfO₂ to HfO₂, which should shift nothing, yet its vacuum step lies 0.21 ± 0.05 V from that of the stack with no layer, for an unknown cause. So the zero of these shifts is unsure by about that much, and those from the blank were mostly more negative than the measured ones.", "threshold_shift_of_all_cells_V": {"mean": -0.295, "standard_error": 0.068, "cells": 122, "mean_from_the_stack_with_no_layer": -0.094}, "r2SCAN": {"vacuum_step_hafnia_less_silica_eV": -0.954, "slab_gap_eV": 0.933, "highest_filled_state_shares": {"Si": 0.0, "O": 0.95, "Hf": 0.05, "U": 0.0}, "lowest_empty_state_shares": {"Si": 0.0, "O": 0.09, "Hf": 0.0, "U": 0.91}, "threshold_shift_V": -0.985, "largest_force_left_eV_per_angstrom": 0.115, "dopants": {"U": {"effective_coordination_number": 4.32, "oxygen_bond_angstrom": 2.014, "share_of_its_oxygens_on_Si": 0.3, "share_of_its_oxygens_on_Hf": 0.55}}, "Si_O_Si_bridges": 44, "oxygens_on_one_Si": 8, "O_O_bonds": 0}, "structure_from_the_learned_potentials": {"cell_angstrom": [10.5, 10.5, 29.0], "elements": "Si O O Si O O O O O O O O O O Si O O O O Si O Si O Si O O O Si O O Si O Si Si O O O O O Si O O Si Si Si Si Si O O O O O O Si Si O O O Si Si Si Si O O O O O O Si Si O O O O O Hf O O Hf Hf O O O Hf Hf O Hf O Hf O O Hf O O O O O O O O O O Hf Hf O Hf O Hf Hf Hf O O Hf O O O O O O O O Hf O O O O O O Hf O O Hf O Hf Hf O Hf O Hf Hf Hf O O O O O O U O O U O O O U O O O U O", "tags": "0110000011001011011111110101001001100110111010111110011011000011000001101222211212122212221112222212212111211111211122111211212112221111222121221111111111111111", "positions_angstrom": [[5.218, 5.362, 8.174], [2.713, 4.481, 9.984], [8.221, 4.156, 9.829], [4.324, 3.213, 6.285], [1.137, 1.319, 6.101], [6.629, 0.207, 6.304], [0.399, 10.289, 8.255], [4.559, 6.758, 7.615], [2.113, 1.986, 10.502], [4.164, 4.022, 12.128], [2.836, 3.386, 5.643], [2.194, 7.564, 6.831], [0.786, 8.355, 10.22], [7.838, 1.337, 8.421], [1.747, 3.232, 9.531], [10.191, 5.838, 10.308], [4.456, 1.588, 6.414], [8.957, 9.714, 9.686], [9.704, 3.79, 12.011], [3.052, 8.11, 13.619], [5.65, 5.684, 9.7], [4.57, 9.639, 9.585], [3.778, 10.481, 10.763], [8.309, 3.343, 11.256], [0.028, 6.51, 5.683], [9.542, 8.588, 12.139], [10.154, 7.907, 7.836], [10.461, 5.238, 11.833], [5.563, 3.87, 5.409], [4.366, 4.037, 7.708], [5.577, 3.754, 12.93], [4.326, 9.26, 6.463], [7.028, 4.199, 6.111], [9.622, 4.726, 9.258], [9.504, 6.169, 12.738], [3.38, 8.829, 8.827], [7.637, 2.713, 6.319], [5.432, 8.388, 10.182], [6.986, 3.875, 12.08], [1.472, 2.885, 6.38], [4.083, 6.472, 11.46], [7.85, 7.783, 13.958], [8.443, 7.389, 12.538], [0.607, 7.782, 6.513], [3.132, 5.092, 11.465], [0.201, 0.11, 6.634], [0.611, 8.825, 11.773], [2.845, 2.693, 15.15], [4.392, 8.833, 12.985], [7.811, 9.217, 16.333], [6.897, 10.398, 13.957], [1.792, 2.91, 7.971], [9.182, 0.542, 6.322], [5.591, 6.892, 10.809], [7.959, 0.55, 9.919], [9.522, 5.233, 7.732], [6.577, 0.147, 10.782], [5.403, 9.994, 17.619], [10.381, 8.952, 9.068], [7.81, 1.194, 6.819], [5.103, 0.162, 6.855], [3.623, 8.076, 7.402], [0.166, 3.524, 9.571], [8.483, 1.758, 10.923], [5.194, 0.178, 8.463], [0.514, 9.245, 5.799], [6.644, 5.122, 7.406], [0.252, 3.848, 5.907], [9.777, 5.136, 6.145], [2.435, 0.728, 11.45], [5.996, 7.186, 15.848], [8.309, 4.967, 5.423], [10.374, 6.959, 19.741], [5.473, 8.461, 21.766], [5.475, 5.742, 21.582], [1.977, 6.996, 23.163], [1.976, 5.742, 21.582], [4.847, 2.159, 18.827], [8.989, 5.45, 19.415], [5.471, 1.741, 23.155], [8.348, 5.563, 15.876], [3.722, 0.448, 23.52], [4.037, 9.769, 19.879], [7.222, 9.578, 22.052], [0.224, 4.333, 22.069], [1.971, 3.216, 21.773], [9.187, 8.667, 19.174], [7.22, 2.888, 23.589], [8.97, 1.741, 23.158], [8.973, 3.219, 21.776], [0.88, 6.297, 17.538], [4.108, 8.437, 18.334], [8.717, 3.565, 18.42], [7.222, 8.142, 23.586], [1.967, 0.492, 21.568], [8.977, 5.747, 21.588], [8.97, 0.494, 21.569], [1.975, 8.463, 21.765], [8.324, 6.954, 18.26], [0.221, 2.887, 23.591], [5.472, 0.49, 21.568], [2.583, 1.214, 17.504], [3.723, 4.331, 22.062], [0.809, 0.107, 18.11], [0.86, 1.809, 19.322], [5.165, 5.748, 19.456], [3.725, 8.144, 23.584], [1.701, 5.722, 19.355], [6.613, 3.173, 18.169], [2.747, 2.656, 18.941], [5.591, 2.115, 13.066], [0.771, 0.393, 15.924], [5.474, 6.994, 23.164], [7.059, 7.005, 11.611], [2.229, 9.11, 17.704], [5.746, 7.437, 18.769], [7.22, 0.446, 23.524], [3.727, 5.699, 23.537], [6.82, 1.941, 16.654], [9.286, 0.528, 18.336], [3.627, 4.354, 20.008], [3.724, 9.579, 22.048], [7.026, 4.762, 19.879], [1.063, 10.399, 11.712], [7.224, 5.699, 23.542], [3.358, 6.896, 19.509], [8.974, 8.465, 21.774], [3.432, 7.04, 16.859], [9.29, 1.999, 19.591], [5.474, 3.215, 21.77], [0.231, 5.7, 23.545], [1.97, 1.741, 23.156], [7.226, 1.854, 19.646], [5.744, 0.382, 19.479], [6.401, 0.174, 15.994], [2.491, 9.131, 14.82], [0.225, 9.581, 22.05], [0.219, 0.446, 23.525], [8.976, 6.998, 23.17], [4.711, 5.839, 15.703], [7.223, 4.333, 22.067], [10.221, 8.774, 17.432], [3.721, 2.888, 23.586], [0.228, 8.144, 23.584], [0.171, 4.378, 19.995], [1.759, 8.045, 12.611], [7.344, 9.574, 19.911], [5.377, 0.163, 12.772], [5.397, 4.786, 17.589], [10.465, 7.377, 15.138], [1.389, 7.741, 16.326], [3.093, 0.95, 12.909], [3.374, 6.693, 14.306], [0.283, 9.628, 19.916], [2.556, 0.904, 15.286], [5.51, 4.58, 14.304], [2.145, 4.196, 18.041], [1.596, 5.219, 12.123], [8.153, 7.34, 16.002], [4.643, 0.374, 14.986]]}, "structure_after_r2SCAN": {"cell_angstrom": [10.5, 10.5, 29.0], "elements": "Si O O Si O O O O O O O O O O Si O O O O Si O Si O Si O O O Si O O Si O Si Si O O O O O Si O O Si Si Si Si Si O O O O O O Si Si O O O Si Si Si Si O O O O O O Si Si O O O O O Hf O O Hf Hf O O O Hf Hf O Hf O Hf O O Hf O O O O O O O O O O Hf Hf O Hf O Hf Hf Hf O O Hf O O O O O O O O Hf O O O O O O Hf O O Hf O Hf Hf O Hf O Hf Hf Hf O O O O O O U O O U O O O U O O O U O", "tags": "0110000011001011011111110101001001100110111010111110011011000011000001101222211212122212221112222212212111211111211122111211212112221111222121221111111111111111", "positions_angstrom": [[5.218, 5.362, 8.174], [2.724, 4.512, 9.961], [8.234, 4.155, 9.814], [4.324, 3.213, 6.285], [1.137, 1.319, 6.101], [6.629, 0.207, 6.304], [0.399, 10.289, 8.255], [4.559, 6.758, 7.615], [2.146, 2.014, 10.495], [4.167, 4.012, 12.096], [2.836, 3.386, 5.643], [2.194, 7.564, 6.831], [0.808, 8.348, 10.196], [7.838, 1.337, 8.421], [1.762, 3.256, 9.522], [10.193, 5.846, 10.304], [4.456, 1.588, 6.414], [8.961, 9.71, 9.687], [9.694, 3.8, 12.013], [3.099, 8.097, 13.566], [5.662, 5.687, 9.694], [4.575, 9.633, 9.569], [3.795, 10.481, 10.75], [8.316, 3.34, 11.235], [0.028, 6.51, 5.683], [9.58, 8.6, 12.12], [10.154, 7.907, 7.836], [10.468, 5.237, 11.822], [5.563, 3.87, 5.409], [4.366, 4.037, 7.708], [5.58, 3.749, 12.891], [4.326, 9.26, 6.463], [7.028, 4.199, 6.111], [9.634, 4.731, 9.254], [9.529, 6.183, 12.726], [3.38, 8.829, 8.827], [7.637, 2.713, 6.319], [5.45, 8.397, 10.169], [6.971, 3.847, 12.029], [1.472, 2.885, 6.38], [4.108, 6.469, 11.448], [7.881, 7.785, 13.927], [8.474, 7.401, 12.504], [0.607, 7.782, 6.513], [3.141, 5.1, 11.449], [0.201, 0.11, 6.634], [0.648, 8.828, 11.744], [3.132, 2.639, 15.138], [4.442, 8.815, 12.935], [7.913, 9.207, 16.3], [6.942, 10.373, 13.836], [1.792, 2.91, 7.971], [9.182, 0.542, 6.322], [5.616, 6.9, 10.792], [7.979, 0.556, 9.91], [9.522, 5.233, 7.732], [6.595, 0.165, 10.782], [5.483, 9.961, 17.535], [10.381, 8.952, 9.068], [7.81, 1.194, 6.819], [5.103, 0.162, 6.855], [3.623, 8.076, 7.402], [0.182, 3.536, 9.584], [8.51, 1.758, 10.91], [5.194, 0.178, 8.463], [0.514, 9.245, 5.799], [6.644, 5.122, 7.406], [0.252, 3.848, 5.907], [9.777, 5.136, 6.145], [2.454, 0.741, 11.418], [6.053, 7.166, 15.79], [8.309, 4.967, 5.423], [10.474, 6.9, 19.672], [5.584, 8.4, 21.674], [5.586, 5.681, 21.489], [2.088, 6.936, 23.071], [2.087, 5.682, 21.489], [4.943, 2.118, 18.76], [9.098, 5.392, 19.315], [5.582, 1.68, 23.062], [8.369, 5.534, 15.795], [3.832, 0.387, 23.427], [4.143, 9.708, 19.79], [7.333, 9.518, 21.96], [0.335, 4.273, 21.977], [2.082, 3.155, 21.68], [9.28, 8.622, 19.128], [7.331, 2.828, 23.497], [9.081, 1.68, 23.065], [9.084, 3.159, 21.684], [0.924, 6.239, 17.457], [4.202, 8.39, 18.267], [8.814, 3.519, 18.309], [7.333, 8.082, 23.493], [2.078, 0.432, 21.476], [9.088, 5.687, 21.495], [9.081, 0.433, 21.476], [2.086, 8.402, 21.673], [8.419, 6.926, 18.19], [0.332, 2.827, 23.498], [5.582, 0.43, 21.475], [2.683, 1.202, 17.411], [3.834, 4.27, 21.969], [0.914, 0.067, 18.079], [0.976, 1.763, 19.26], [5.268, 5.708, 19.378], [3.836, 8.084, 23.492], [1.797, 5.687, 19.277], [6.711, 3.129, 18.087], [2.851, 2.636, 18.888], [5.582, 2.11, 13.076], [0.864, 0.368, 15.873], [5.585, 6.934, 23.072], [7.093, 7.024, 11.575], [2.362, 9.112, 17.546], [5.839, 7.378, 18.656], [7.331, 0.386, 23.432], [3.838, 5.639, 23.444], [6.899, 1.866, 16.578], [9.412, 0.495, 18.274], [3.729, 4.312, 19.908], [3.835, 9.519, 21.956], [7.13, 4.711, 19.766], [1.091, 10.404, 11.67], [7.335, 5.639, 23.45], [3.455, 6.859, 19.439], [9.085, 8.405, 21.682], [3.458, 6.942, 16.831], [9.399, 1.981, 19.521], [5.585, 3.154, 21.678], [0.342, 5.64, 23.452], [2.081, 1.68, 23.064], [7.337, 1.81, 19.553], [5.851, 0.343, 19.403], [6.483, 0.108, 15.932], [2.531, 9.129, 14.743], [0.336, 9.521, 21.958], [0.33, 0.386, 23.433], [9.087, 6.937, 23.078], [4.78, 5.802, 15.686], [7.334, 4.273, 21.974], [10.344, 8.726, 17.38], [3.832, 2.828, 23.493], [0.339, 8.083, 23.491], [0.271, 4.311, 19.896], [1.814, 8.045, 12.549], [7.443, 9.524, 19.811], [5.395, 0.165, 12.732], [5.485, 4.736, 17.499], [10.511, 7.36, 15.093], [1.46, 7.693, 16.263], [3.132, 0.959, 12.873], [3.395, 6.69, 14.278], [0.408, 9.558, 19.829], [2.622, 0.902, 15.269], [5.543, 4.577, 14.255], [2.222, 4.141, 17.96], [1.604, 5.201, 12.117], [8.225, 7.312, 15.96], [4.72, 0.288, 14.897]]}, "run_times": ["melt and quench of 2 cells with the learned potential PET-MAD, 64 runs (160 atoms): 1,976 to 4,891 s each on 4 vCPUs (AMD EPYC, Intel Xeon).", "r²SCAN relaxation, 128 runs (160 atoms): 357 to 4,882 s each on 16 vCPUs (AMD EPYC, Intel Xeon).", "HSE06 single point, 4 runs (160 atoms): 571 to 777 s each on 16 vCPUs (AMD EPYC)."]}